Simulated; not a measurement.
{"fragment": "SiH3SiH2", "formula": "Si2H5", "covered_by": "Ta*, 27 in the cell, or 17.7 a nm²", "face": "TaSi₂(10-12)", "about": "Part of a network of reactions for the thermal atomic layer deposition of TaSi2 on itself. The slab was cut from the crystal at rev-vdW-DF2's lattice (a = 4.800, c = 6.586 Å), and is 7.6 Å thick, with its lowest 52% of atoms held and Si outermost. In rev-vdW-DF2 it had the lowest surface energy of 24 endings of 6 low-index faces that aren't polar, each in its smallest cell, at chemical potentials midway between those of the film's equilibria with its two neighbouring solids. In rev-vdW-DF2's tests of this slab with Cl, CO and an adatom, a finer k-mesh than the energies' moved an energy of adsorption by up to 0.009 eV (0.6%), a wider cell (where the site was the same) by 0.01 eV (0.7%), and more held layers by 0.06 eV (3.8%), where the percentages are of those energies' mean size.", "method": "Plane-wave PAW DFT in our DFT code. rev-vdW-DF2 made the structures and vibrations, from starts that learned potentials proposed, and r²SCAN+rVV10, optB88-vdW and RPBE are single points on those structures. optB88-vdW is close kin to rev-vdW-DF2, so their agreement shows little. RPBE has no dispersion, so it binds large fragments too weakly, to the slab and to each other. A star marks what is adsorbed. Energies are electronic, with no zero-point energy unless they say so. PET-MAD ran with D3 dispersion. The slab is Ta27Si60, with its lowest 45 atoms held, in a cell of 1.53 nm² by 27.5 Å, with a dipole correction. Its k-mesh is 2×2 shifted for structures and 3×3 shifted for energies, which are extrapolated from a Gaussian smearing of 0.2 eV. Each energy had a search for lower electronic states. rev-vdW-DF2's also tested for a magnet, and the other methods have spin only where it found one. In a bond or a structure the slab's atoms are marked (s) and the layer's (l), and z is from the slab's highest atom under the layer alone. Atoms count as bonded within 1.22 times the sum of their covalent radii plus 0.1 Å, and hollows of different stacking aren't told apart. Wavenumbers are with the slab held still, so by the reduced mass the stretch of a bond to one of its atoms is too low, by up to about half where that atom is much the lighter. The layer is held still too, so the stretch of a heavy atom's bond to one of its light atoms can be several times too low. The layer serves as the surface. Its atoms stay near their places in the lowest arrangement found in which all touch the slab, and none of the slab's moves by over about 1.8 Å. Each energy is taken against that layer alone. Whatever the equation names is added to the whole layer. Whether such a layer would form, or last at a process's temperature, isn't tested here.", "the_layer_alone_in_rev-vdW-DF2": {"copies_by_their_bonds": {"Ta to 1 Si": 9, "Ta to 3 Si and 1 Ta": 4, "Ta to 3 Si and 2 Ta": 3, "Ta to 2 Si and 1 Ta": 3, "Ta to 4 Si and 3 Ta": 3, "Ta to 5 Si and 2 Ta": 3, "Ta to 2 Si": 2}, "contacts_of_bonding_length_between_copies": {"Ta–Ta": 88}, "it_rebuilds_the_face": "It moves atoms of the slab by up to about 1.7 Å."}, "known_errors": ["Against 9 binding energies of H, O and small molecules on Ru, Rh and Ir, derived from measurements, the mean absolute error was 0.33 eV (29% of the mean size) in rev-vdW-DF2, 0.49 (43%) in r²SCAN+rVV10, 0.33 (29%) in optB88-vdW and 0.29 (25%) in RPBE. In rev-vdW-DF2, all of them were too strong. RPBE's error is mostly that of NH₃ and two alkanes, which it binds too weakly or not at all. In rev-vdW-DF2, 7 differences between them of over 0.2 eV (0.61 on average) were 25% off, and 100% had the right sign. So rev-vdW-DF2 missed our pass mark (0.2 eV and 25%, with differences under 50% off and 85% right in sign). Trends between faces are barely tested. No measured case had a halogen, a precursor or a large ligand, or was on Mo or a compound.", "That check is of clean faces. Among spectators only two values were checked, water's binding among O on Ru and CO's barrier to burning among O on Rh (with 0.44 of a layer, against the measured 0.5), and the mean absolute error was 0.18 eV (20% of the mean size) in rev-vdW-DF2, 0.33 (37%) in r²SCAN+rVV10, 0.18 (21%) in optB88-vdW and 0.27 (30%) in RPBE. These are too few for a pass.", "A lower arrangement may exist. A fragment that is no step's reactant has seldom had such a start.", "Of 161 random states and tops on covered faces, a search twice as long from another seed found one lower by over 0.1 eV for 29 (18%), by 1.12 eV at most, and only a higher one for 25. It found one for 1 of the 2 that had none.", "In 14 random cases with no spin in the narrower cells, VASP's r²SCAN+rVV10 gave the saddles' heights over their two ends within 0.008 eV of this program's on average (1.0% of their mean size), and 0.04 eV at worst."], "search": "The learned potential PET-MAD relaxed 40 starts, and then 16 changes to the lowest. Another learned potential relaxed the lowest again, with more starts. DFT relaxed 4 of the proposed structures.", "reaction": "2 SiH4(g) → SiH3SiH2* + 1.5 H2(g)", "its_energy_eV": {"covered": {"r²SCAN+rVV10": -4.38, "optB88-vdW": -3.72, "RPBE": -3.11, "signs": "agree"}, "clean": {"rev-vdW-DF2": -1.4, "r²SCAN+rVV10": -1.56, "optB88-vdW": -1.0, "RPBE": -0.46}}, "rise_from_the_clean_face_eV": {"rev-vdW-DF2": -2.53, "r²SCAN+rVV10": -2.82, "optB88-vdW": -2.72, "RPBE": -2.66, "range": "0.29 eV, 11% of their mean size (0.29 eV without RPBE)", "signs": "agree"}, "in_rev-vdW-DF2": {"bonded": "Si to 4 Ta; H to 1 Ta (×4); Si to 3 Ta", "bonded_on_the_clean_face": "Si to 2 Si and 1 Ta; H to 1 Ta (×3); Si to 2 Si and 2 Ta", "bonds_to_the_slab_Å": {"Si1–Ta(l)": [2.56, 2.6, 2.69, 2.77], "H2–Ta(l)": [2.03], "H3–Ta(l)": [2.13], "Si4–Ta(l)": [2.59, 2.73, 2.87], "H5–Ta(l)": [1.89], "H6–Ta(l)": [1.95]}, "own_bonds_Å": {"Si1–H2": 1.65, "Si1–H3": 1.61, "Si4–H5": 1.78, "Si4–H6": 1.69, "Si4–H7": 1.5}, "bader_charge_e": -1.56, "bader_charges_e": {"Si1": 0.46, "H2": -0.62, "H3": -0.65, "Si4": 1.03, "H5": -0.54, "H6": -0.62, "H7": -0.62}, "work_function_eV": {"the_layer_alone": 4.36, "with_it": 4.45}, "wavenumbers_cm-1": "162 178 195 263 275 306 429 453 502 583 620 659 757 794 1105 1131 1323 1376 1506 1537 2070"}, "notes_on_the_results": {"doubts": ["SiH3SiH2* moves an atom of the slab or the layer by 1.01 Å, so it doesn't simply lie on the face as that was cut."]}, "run_times": ["a search for a fragment's layers with the learned potential PET-MAD (117 atoms): 2,686 s on 16 vCPUs (AMD EPYC).", "anneals by molecular dynamics, and relaxations with a learned potential, and not DFT (114 atoms): 105 s on one shared H100.", "relaxations with a learned potential, and not DFT, 2 runs (114 to 121 atoms): 2 to 29 s each on one shared H100.", "rev-vdW-DF2 relaxation of a slab in our DFT code, 9 runs (114 to 121 atoms): 230 to 965 s each on 16 vCPUs (AMD EPYC, Intel Xeon).", "rev-vdW-DF2 single point on a slab in our DFT code, with a search for lower electronic states, 2 runs (114 atoms): 65 to 702 s each on 16 vCPUs (AMD EPYC).", "a search for a fragment's poses with the learned potential PET-MAD (121 atoms): 623 s on 16 vCPUs (Intel Xeon).", "a run of our DFT code that needed more memory, 2 runs (114 to 121 atoms): 266 to 297 s each on 16 vCPUs (AMD EPYC).", "rev-vdW-DF2 single point on a slab in our DFT code, with a search for lower electronic states, 2 runs (114 to 121 atoms): 326 to 350 s each on 32 vCPUs (AMD EPYC).", "r²SCAN+rVV10 single point on a slab in our DFT code, with a search for lower electronic states, 2 runs (114 to 121 atoms): 469 to 786 s each on 16 vCPUs (AMD EPYC, Intel Xeon).", "optB88-vdW single point on a slab in our DFT code, with a search for lower electronic states, 2 runs (114 to 121 atoms): 137 to 466 s each on 16 vCPUs (AMD EPYC, Intel Xeon).", "RPBE single point on a slab in our DFT code, with a search for lower electronic states, 2 runs (114 to 121 atoms): 117 to 189 s each on 16 vCPUs (AMD EPYC).", "rev-vdW-DF2 force constants of an adsorbate by finite differences in our DFT code, 2 runs (121 atoms): 669 to 866 s each on 16 vCPUs (AMD EPYC)."]}